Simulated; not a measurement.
{"material": "HfO2 with Ce on 6.25% of the cation sites, as a (111) film at -2% biaxial strain", "series": ["Fluorite oxides with 2 Ce on cation sites, in a cell of 32 formula units, as a (111) film at -2% strain: the host changes", "HfO2 with 2 X on cation sites, in a cell of 32 formula units, as a (111) film at -2% strain: the element X changes", "HfO2 with 2 Ce on cation sites, in a cell of 32 formula units, as a (111) film: the strain changes", "HfO2 with n Ce on cation sites, in a cell of 32 formula units, as a (111) film at -2% strain: the number n changes"], "method": "Plane-wave PAW DFT in our DFT code, with static nuclei, in a neutral periodic cell of 32 formula units, Hf30Ce2O64. Structures were searched with the learned potential PET-MAD, which also proposed the steps, and relaxed on r²SCAN+rVV10's forces at the k-point (¼, ¼, ¼). Values in r²SCAN, PBEsol and LDA are each relaxed again in that functional, on its own lattice, and HSE06's are single points on the r²SCAN+rVV10 structures. Energies, gaps and charges are taken on four k-points that include Γ, after a search for lower electronic states, which also tries spin in the main method, and in the others if the gap is narrow. A gap is between the last filled and the first empty level there, a defect's included. The smooth cutoff is centred at 570 eV, or 510 eV in HSE06. The film is a bulk cell with no surfaces, whose plane is held at this strain from the same composition's stress-free polar phase (positive is tensile). It can stretch and shear out of that plane. The polar phase's long axis is a, its polar and spacer layers alternate along b, and its polar axis is c. Space groups are those of the pure oxides. The starting state was tested for a plateau by relaxing its atoms further, towards 0.001 eV/Å, and then its cell if they moved, and any fall of over 0.5 meV per formula unit was kept. The reversed states and any minimum on a route weren't tested so. The cations are in one fixed quasi-random arrangement. Coordinations are Hoppe's effective ones, with their weighted bond lengths. The dopants' and vacancies' sites aren't searched again in the reversed state, so it can differ in energy. Uniform reversal is a climbing elastic band on which the rows of anions along c are held in step, as is the ions' net shift along a and b. The atoms are otherwise free. A barrier is its top over the starting state. That top wasn't tested for a second unstable direction, so a lower way may lie beside it. The polarisation is half the charge that a reversal moves along c, by Berry phases. Those phases, and the images' and the reversed state's energies, are at (¼, ¼, ¼). The steepest slope is the field along c at which the band's own path would run downhill throughout. Nothing is relaxed in a field, so it only estimates the intrinsic coercive field. Real films switch by nuclei and moving walls, at lower fields. The free path holds no atoms, and its barrier depends on the cell's size. It was searched with PET-MAD, on which its way between the saddles rests. The other methods have only the saddle that is highest in the main one.", "known_errors": ["The checks against measurements give mean differences, for r²SCAN+rVV10 unless another method is named. Our marks were set beforehand. A value's is in brackets, and changes between compositions or stresses have to be within 50% of their size, with 80% going the right way.", "The polarisation by the tetragonal route, against spontaneous ones inferred from Y-doped HfO2 films: 12% off on 3 values (mark 20%). This met our marks.", "That polarisation, against √3 times the remanent one of (111) HfO2 films with Ce, Y or Zr: 2.1 times as large on 5 values (mark 20%); the changes are 46% off; 2 of 2 go the right way. This missed our marks. A remanent value counts only the part of a film that is polar and switches.", "The steepest slope of a uniform reversal's energy against its polarisation, on the route where it's least, against the coercive fields along c of (111) HfO2 films with Ce, Y or Zr: 7.7 times as large on 5 values (mark 50%). This missed our marks. Films switch by nuclei and moving walls.", "Barriers have no measured values. Other dopants weren't checked, nor the effects of vacancies or strain.", "VASP's r²SCAN+rVV10 differs by 4% on 22 barriers (of 74 meV per formula unit on average).", "In undoped crystals, on 24 barriers (of 106 meV per formula unit on average), the differences from the RPA are 5% for r²SCAN+rVV10, 7% for r²SCAN, 5% for PBEsol, 9% for LDA and 12% for HSE06.", "The free path is searched twice, the second time harder, and the lower sound one is kept. ", "Our DFT code warns that the Berry phases' mesh is coarse, but 2×2×4 k-points changed 15 polarisations by 0.3% at most.", "Another quasi-random arrangement of the dopants changed 48 uniform barriers by 11% on average, and 37 meV per formula unit at most."], "starting_state": {"r²SCAN+rVV10": {"a_b_c_A": [5.2, 5.014, 5.047], "angles_deg": [88.4, 88.6, 88.6], "volume_per_cation_site_A3": 32.87, "by_element": {"Ce": {"coordination": 6.7, "bond_A": 2.248, "bader_charge_e": 2.41}, "Hf": {"coordination": 6.8, "bond_A": 2.12, "bader_charge_e": 2.73}, "O": {"coordination": 3.4, "bond_A": 2.124, "bader_charge_e": -1.35}}, "mean_anion_shifts_from_fluorite_A": {"tetragonal_along_a": 0.342, "polar_along_c": 0.288, "antipolar_along_c": 0.287}, "mean_stress_in_the_plane_GPa": -8.4}, "gap_eV": {"r²SCAN+rVV10": 2.47, "HSE06": 4.11}}, "uniform_reversal": {"by the tetragonal structure": {"motion": "The threefold oxygens go back through their fluorite sites, and the same layers end polar.", "barrier_meV_per_formula_unit": {"r²SCAN+rVV10": 62.9, "r²SCAN": 56.3, "PBEsol": 55.3, "LDA": 61.4, "HSE06": 48.3}, "polarisation_uC_per_cm2": {"r²SCAN+rVV10": 55.6, "r²SCAN": 53.4, "PBEsol": 55.4, "LDA": 57.7}, "steepest_slope_as_a_field_there_and_back_MV_per_cm": {"r²SCAN+rVV10": [22.1, 16.6], "r²SCAN": [24.9, 14.2], "PBEsol": [23.7, 14.8], "LDA": [20.0, 16.3]}, "reversed_state's_energy_meV_per_formula_unit": {"r²SCAN+rVV10": 8.9, "r²SCAN": 9.0, "PBEsol": 8.3, "LDA": 9.0}, "r²SCAN+rVV10": {"tetragonal_minimum": "a distorted one, in which only 7% of the Hf and Zr that could have eight bonds keep them", "polarisation_normal_to_the_film_uC_per_cm2": 33.2, "anions'_mean_travel_against_the_cations_A": 0.585, "effective_charge_of_an_anion_over_that_travel_e": -1.95, "images": {"charge_switched_uC_per_cm2": [0.0, 8.7, 20.7, 37.0, 50.8, 62.3, 69.5, 70.5, 75.5, 84.6, 95.0, 103.4, 111.2], "energy_meV_per_formula_unit": [0.0, 17.6, 50.5, 62.5, 57.1, 39.5, 27.8, 37.4, 54.2, 63.0, 50.3, 22.9, 8.9], "largest_force_left_eV_per_A": 0.07}}, "top": {"r²SCAN+rVV10": {"a_b_c_A": [5.235, 5.062, 5.088], "angles_deg": [87.4, 87.8, 87.7], "volume_per_cation_site_A3": 33.62, "by_element": {"Ce": {"coordination": 6.8, "bond_A": 2.26, "bader_charge_e": 2.41}, "Hf": {"coordination": 6.3, "bond_A": 2.111, "bader_charge_e": 2.73}, "O": {"coordination": 3.2, "bond_A": 2.119, "bader_charge_e": -1.35}}, "mean_anion_shifts_from_fluorite_A": {"tetragonal_along_a": 0.325, "polar_along_c": -0.156, "antipolar_along_c": -0.124}, "mean_stress_in_the_plane_GPa": -4.7}, "gap_eV": {"r²SCAN+rVV10": 2.56, "HSE06": 4.16}}}, "with the layers changing roles": {"motion": "The spacer layers turn polar as the polar ones turn into spacers. Halfway is the Pbcn structure, or the tetragonal one where the antipolar shift vanishes.", "barrier_meV_per_formula_unit": {"r²SCAN+rVV10": 54.1, "r²SCAN": 48.1, "PBEsol": 47.8, "LDA": 48.7, "HSE06": 38.4}, "polarisation_uC_per_cm2": {"r²SCAN+rVV10": 54.7, "r²SCAN": 52.5, "PBEsol": 54.5, "LDA": 56.7}, "steepest_slope_as_a_field_there_and_back_MV_per_cm": {"r²SCAN+rVV10": [12.7, 12.8], "r²SCAN": [11.1, 11.1], "PBEsol": [11.9, 11.6], "LDA": [12.7, 12.7]}, "reversed_state's_energy_meV_per_formula_unit": {"r²SCAN+rVV10": 0.0, "r²SCAN": 0.0, "PBEsol": 0.0, "LDA": 0.0}, "antipolar_shift_near_halfway_A": {"r²SCAN+rVV10": 0.04, "r²SCAN": 0.01, "PBEsol": 0.02, "LDA": 0.02}, "r²SCAN+rVV10": {"polarisation_normal_to_the_film_uC_per_cm2": 32.6, "anions'_mean_travel_against_the_cations_A": 0.576, "effective_charge_of_an_anion_over_that_travel_e": -1.95, "images": {"charge_switched_uC_per_cm2": [0.0, 9.0, 17.9, 26.6, 35.0, 53.0, 58.0, 64.4, 74.3, 84.0, 92.6, 100.6, 109.4], "energy_meV_per_formula_unit": [0.0, 12.2, 34.9, 50.0, 54.3, 49.1, 49.0, 52.5, 54.3, 48.6, 32.3, 11.8, 0.0], "largest_force_left_eV_per_A": 0.07}}, "top": {"r²SCAN+rVV10": {"a_b_c_A": [5.253, 5.053, 5.081], "angles_deg": [87.6, 87.6, 87.6], "volume_per_cation_site_A3": 33.63, "by_element": {"Ce": {"coordination": 7.1, "bond_A": 2.277, "bader_charge_e": 2.42}, "Hf": {"coordination": 6.3, "bond_A": 2.114, "bader_charge_e": 2.73}, "O": {"coordination": 3.2, "bond_A": 2.122, "bader_charge_e": -1.36}}, "mean_anion_shifts_from_fluorite_A": {"tetragonal_along_a": 0.307, "polar_along_c": -0.099, "antipolar_along_c": 0.099}, "mean_stress_in_the_plane_GPa": -3.4}, "gap_eV": {"r²SCAN+rVV10": 2.64, "HSE06": 4.2}}}, "across the cation planes": {"motion": "The threefold oxygens go on through a plane of cations, by the Pbcm structure. That moves charge the opposite way to the other two routes.", "barrier_meV_per_formula_unit": {"r²SCAN+rVV10": 146.0, "r²SCAN": 160.9, "PBEsol": 147.0, "LDA": 142.1, "HSE06": 171.8}, "polarisation_uC_per_cm2": {"r²SCAN+rVV10": 67.4, "r²SCAN": 68.9, "PBEsol": 67.7, "LDA": 67.5}, "steepest_slope_as_a_field_there_and_back_MV_per_cm": {"r²SCAN+rVV10": [18.2, 17.1], "r²SCAN": [19.4, 18.4], "PBEsol": [19.5, 18.4], "LDA": [19.9, 18.5]}, "reversed_state's_energy_meV_per_formula_unit": {"r²SCAN+rVV10": 5.8, "r²SCAN": 6.0, "PBEsol": 5.7, "LDA": 6.1}, "r²SCAN+rVV10": {"polarisation_normal_to_the_film_uC_per_cm2": 40.2, "anions'_mean_travel_against_the_cations_A": 0.676, "effective_charge_of_an_anion_over_that_travel_e": -2.05, "images": {"charge_switched_uC_per_cm2": [0.0, 7.3, 17.6, 31.3, 46.7, 62.2, 84.5, 101.8, 116.5, 127.2, 134.8], "energy_meV_per_formula_unit": [0.0, 8.3, 37.5, 88.4, 133.9, 146.1, 136.7, 96.2, 45.4, 14.8, 5.8], "largest_force_left_eV_per_A": 0.07}}, "top": {"r²SCAN+rVV10": {"a_b_c_A": [5.205, 4.968, 4.998], "angles_deg": [89.4, 89.0, 89.1], "volume_per_cation_site_A3": 32.3, "by_element": {"Ce": {"coordination": 6.6, "bond_A": 2.254, "bader_charge_e": 2.4}, "Hf": {"coordination": 6.4, "bond_A": 2.118, "bader_charge_e": 2.71}, "O": {"coordination": 3.2, "bond_A": 2.116, "bader_charge_e": -1.35}}, "mean_anion_shifts_from_fluorite_A": {"tetragonal_along_a": 0.395, "polar_along_c": 0.597, "antipolar_along_c": 0.601}, "mean_stress_in_the_plane_GPa": -5.4}, "gap_eV": {"r²SCAN+rVV10": 2.36, "HSE06": 4.0}}}}, "easiest_uniform_route": {"r²SCAN+rVV10": "with the layers changing roles", "r²SCAN": "with the layers changing roles", "PBEsol": "with the layers changing roles", "LDA": "with the layers changing roles", "HSE06": "with the layers changing roles"}, "lowest_free_path_found": {"search": "PET-MAD relaxed 14 paths, towards 3 reversed states. The one that was kept, by its r²SCAN+rVV10 top, began as the route across the cation planes, taken by single rows of oxygen. It has 7 high summits in PET-MAD, of which r²SCAN+rVV10 refined 1.", "barrier_meV_per_formula_unit": {"r²SCAN+rVV10": 33.8, "r²SCAN": 34.8, "PBEsol": 32.0, "LDA": 34.2, "HSE06": 34.8}, "PET-MAD": {"deepest_well_on_the_way_under_both_polar_states_meV_per_formula_unit": 19}, "r²SCAN+rVV10": {"barrier_eV_per_cell": 1.08, "barrier_over_the_lowest_uniform_one": 0.62, "rows_of_oxygen_at_the_top": {"under a fifth of the way": 0, "on their way": 4, "over four fifths of the way": 4}}, "top": {"r²SCAN+rVV10": {"a_b_c_A": [5.18, 5.034, 5.076], "angles_deg": [87.8, 88.5, 88.7], "volume_per_cation_site_A3": 33.04, "by_element": {"Ce": {"coordination": 6.6, "bond_A": 2.246, "bader_charge_e": 2.41}, "Hf": {"coordination": 6.7, "bond_A": 2.12, "bader_charge_e": 2.72}, "O": {"coordination": 3.3, "bond_A": 2.122, "bader_charge_e": -1.35}}, "mean_anion_shifts_from_fluorite_A": {"tetragonal_along_a": 0.309, "polar_along_c": 0.855, "antipolar_along_c": 0.854}, "mean_stress_in_the_plane_GPa": -6.0}, "gap_eV": {"r²SCAN+rVV10": 2.52, "HSE06": 4.17}}}, "changes": {"from": "HfO2 with Ce on 6.25% of the cation sites, as a (111) film at 0% biaxial strain", "the barrier to uniform reversal by the tetragonal structure, in meV per formula unit": {"r²SCAN+rVV10": -10.3, "r²SCAN": -16.3, "PBEsol": -11.2, "LDA": -3.2, "HSE06": -20.7, "methods_agree_on_the_sign": "yes"}, "the barrier to uniform reversal with the layers changing roles, in meV per formula unit": "Not compared, as the two cases' bands pass by different structures halfway.", "the barrier to uniform reversal across the cation planes, in meV per formula unit": {"r²SCAN+rVV10": -21.2, "r²SCAN": -18.8, "PBEsol": -21.6, "LDA": -23.3, "HSE06": -23.6, "methods_agree_on_the_sign": "yes"}, "the barrier on the lowest free path found, in meV per formula unit": {"r²SCAN+rVV10": -21.9, "r²SCAN": -25.9, "PBEsol": -23.4, "LDA": -20.3, "methods_agree_on_the_sign": "yes"}, "the polarisation that reverses by the tetragonal structure, in μC/cm²": {"r²SCAN+rVV10": 3.9, "r²SCAN": 3.8, "PBEsol": 3.6, "LDA": 3.7, "methods_agree_on_the_sign": "yes"}, "the polarisation that reverses across the cation planes, in μC/cm²": {"r²SCAN+rVV10": -1.8, "r²SCAN": -1.8, "PBEsol": -1.6, "LDA": -1.6, "methods_agree_on_the_sign": "yes"}}, "r²SCAN+rVV10_structure_at_the_top_with_the_layers_changing_roles": {"cell_A": [[10.501, 0.211, 0.215], [0.208, 10.101, 0.215], [0.208, 0.211, 10.158]], "fractional_positions": {"Ce": "0.0047 0.0011 0.0211; 0.2428 0.5028 0.2727", "Hf": "0.0093 0.9905 0.5264; 0.9895 0.2576 0.2798; 0.9857 0.2490 0.7688; 0.0056 0.4963 0.0201; 0.0089 0.4908 0.5308; 0.9849 0.7514 0.2708; 0.9836 0.7455 0.7682; 0.2431 0.0010 0.2796; 0.2537 0.0074 0.7773; 0.2608 0.2555 0.0248; 0.2596 0.2541 0.5327; 0.2518 0.5068 0.7793; 0.2610 0.7627 0.0294; 0.2582 0.7559 0.5354; 0.5087 0.9925 0.0231; 0.5027 0.9926 0.5192; 0.4903 0.2443 0.2662; 0.4962 0.2490 0.7664; 0.5086 0.4905 0.0236; 0.5001 0.4944 0.5187; 0.4896 0.7493 0.2692; 0.4931 0.7493 0.7689; 0.7479 0.0108 0.2810; 0.7424 0.0029 0.7783; 0.7612 0.2619 0.0342; 0.7573 0.2642 0.5322; 0.7448 0.5072 0.2802; 0.7411 0.5071 0.7761; 0.7574 0.7566 0.0326; 0.7571 0.7633 0.5291", "O": "0.1632 0.1178 0.1328; 0.0809 0.1067 0.3751; 0.1623 0.1020 0.6228; 0.1035 0.1292 0.8739; 0.1021 0.3677 0.1480; 0.1385 0.3575 0.4056; 0.1061 0.3596 0.6525; 0.1582 0.3812 0.9056; 0.1503 0.6194 0.1182; 0.0791 0.6161 0.3851; 0.1599 0.6039 0.6254; 0.0860 0.6148 0.8731; 0.1115 0.8651 0.1586; 0.1532 0.8700 0.4066; 0.1022 0.8575 0.6507; 0.1562 0.8759 0.8982; 0.4108 0.1318 0.1311; 0.3347 0.1367 0.3811; 0.4084 0.1326 0.6335; 0.3447 0.1410 0.8800; 0.3617 0.3745 0.1420; 0.4009 0.3729 0.4030; 0.3531 0.3789 0.6505; 0.4074 0.3845 0.8949; 0.4063 0.6340 0.1323; 0.3436 0.6392 0.3909; 0.4075 0.6318 0.6376; 0.3359 0.6447 0.8810; 0.3554 0.8818 0.1516; 0.4011 0.8809 0.4001; 0.3540 0.8793 0.6513; 0.4035 0.8836 0.9001; 0.6589 0.1134 0.1291; 0.5871 0.1142 0.3803; 0.6567 0.1267 0.6361; 0.5903 0.1120 0.8796; 0.6072 0.3652 0.1502; 0.6489 0.3745 0.4020; 0.6042 0.3795 0.6503; 0.6546 0.3699 0.9001; 0.6553 0.6124 0.1295; 0.5869 0.6150 0.3804; 0.6544 0.6277 0.6355; 0.5856 0.6116 0.8801; 0.6043 0.8651 0.1487; 0.6500 0.8756 0.4013; 0.6035 0.8786 0.6517; 0.6500 0.8677 0.8998; 0.9021 0.1444 0.1438; 0.8312 0.1500 0.3831; 0.9099 0.1377 0.6297; 0.8407 0.1343 0.8851; 0.8532 0.3897 0.1495; 0.8965 0.3934 0.4007; 0.8542 0.3852 0.6513; 0.9044 0.3768 0.9015; 0.9072 0.6386 0.1316; 0.8286 0.6503 0.3770; 0.9045 0.6351 0.6307; 0.8348 0.6317 0.8859; 0.8487 0.8812 0.1537; 0.9012 0.8891 0.3975; 0.8519 0.8864 0.6458; 0.8931 0.8743 0.8938"}}, "run_times": ["tighter r²SCAN+rVV10 relaxations of the phases in our DFT code, 6 runs (96 atoms): 58 to 218 s each on 8 vCPUs (AMD EPYC, Intel Xeon).", "one route's r²SCAN+rVV10 relaxations and elastic bands in our DFT code, with starts and steps from PET-MAD, 4 runs (96 atoms): 664 to 1,504 s each on 8 vCPUs (AMD EPYC, Intel Xeon).", "a search for paths with PET-MAD, and its r²SCAN+rVV10 saddles in our DFT code, 2 runs (96 atoms): 1,367 to 2,384 s each on 16 vCPUs (Intel Xeon).", "r²SCAN+rVV10 single points in our DFT code, with a search for lower electronic states and Bader charges (96 atoms): 3,303 s on 8 vCPUs (Intel Xeon).", "the phases, bands and saddle relaxed again in r²SCAN, in our DFT code, with steps from PET-MAD (96 atoms): 2,560 s on 8 vCPUs (Intel Xeon).", "tighter r²SCAN relaxations of the phases in our DFT code (96 atoms): 923 s on 8 vCPUs (Intel Xeon).", "r²SCAN single points in our DFT code, with a search for lower electronic states (96 atoms): 1,446 s on 8 vCPUs (AMD EPYC).", "the phases, bands and saddle relaxed again in PBEsol, in our DFT code, with steps from PET-MAD (96 atoms): 3,670 s on 8 vCPUs (Intel Xeon).", "tighter PBEsol relaxations of the phases in our DFT code (96 atoms): 542 s on 8 vCPUs (Intel Xeon).", "PBEsol single points in our DFT code, with a search for lower electronic states (96 atoms): 710 s on 8 vCPUs (Intel Xeon).", "the phases, bands and saddle relaxed again in LDA, in our DFT code, with steps from PET-MAD (96 atoms): 2,338 s on 8 vCPUs (Intel Xeon).", "tighter LDA relaxations of the phases in our DFT code (96 atoms): 206 s on 8 vCPUs (AMD EPYC).", "LDA single points in our DFT code, with a search for lower electronic states (96 atoms): 418 s on 8 vCPUs (AMD EPYC).", "HSE06 single points in our DFT code, with a search for lower electronic states (96 atoms): 5,028 s on 16 vCPUs (AMD EPYC).", "r²SCAN+rVV10 single points in our DFT code, with a search for lower electronic states and Berry phases (96 atoms): 2,347 s on 8 vCPUs (Intel Xeon).", "r²SCAN single points in our DFT code, with a search for lower electronic states and Berry phases (96 atoms): 2,656 s on 8 vCPUs (Intel Xeon).", "PBEsol single points in our DFT code, with a search for lower electronic states and Berry phases (96 atoms): 2,342 s on 8 vCPUs (Intel Xeon).", "LDA single points in our DFT code, with a search for lower electronic states and Berry phases (96 atoms): 1,685 s on 8 vCPUs (Intel Xeon)."]}